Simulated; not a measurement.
{"formula": "Ca2LaRh2", "space_group": "Immm", "property": "relaxed structure and formation energy", "method": {"name": "r²SCAN", "program": "dft", "known_error": "On alloys and other crystals with few anions or none in our tests, it missed measured formation enthalpies by 0.05 eV per atom and volumes by 1.5% on average. Its competing phases and elements may have used any of our builds. Put on one zero, their energies agreed within 0.13 meV per atom in nine of ten, but about one magnetic run in fifty ended in another state."}, "notes": ["A learned potential took the relaxation's first steps, and DFT finished it. No distortion of lower symmetry was looked for, except any that an order of spins or orbitals brings, so the crystal may be unstable against one.", "The hull is built from a list of measured and predicted phases of these elements, in the same method. Most of those were relaxed by a learned potential and then loosely by DFT, which in a few left the potential's cell as it was.", "In our tests the cohesive energies of 22 transition metals missed by 0.4 eV per atom on average, and a compound carries its elements' errors in proportion.", "The states at the Fermi level are averaged over about 0.1 eV.", "The formation energy is relative to fcc Ca, double hcp La and fcc Rh.", "Our list of phases has no other structure of this formula, so none was compared."], "values": {"formation_energy_eV_per_atom": -0.498, "energy_above_hull_meV_per_atom": 37, "cohesive_energy_eV_per_atom": 4.29, "band_gap_eV": 0.0, "states_at_fermi_level_per_eV_per_atom": 0.46, "unenhanced_sommerfeld_coefficient_mJ_per_K2_per_mol_of_atoms": 1.09, "density_g_per_cm3": 5.69, "volume_Å3_per_atom": 24.81, "magnetic_order": "none", "dimensions_of_bonding": 3, "is_polar": false, "nearest_neighbours_Å": {"Rh–Rh": 2.71, "La–Rh": 2.73, "Ca–Rh": 3.11}, "neighbours": {"Ca": "6 Rh (4 at 3.11 and 2 at 3.40 Å), 4 La (2 at 3.58 and 2 at 3.61 Å) and 5 Ca (1 at 3.64 and 4 at 3.90 Å)", "La": "4 Rh at 2.73 Å and 8 Ca (4 at 3.58 and 4 at 3.61 Å) [distorted icosahedron]", "Rh": "1 Rh at 2.71 Å, 2 La at 2.73 Å and 6 Ca (4 at 3.11 and 2 at 3.40 Å)"}, "lowest_mixture_of_other_formulas": [{"formula": "Ca5Rh2", "space_group": "C2/c", "share_of_atoms": 0.548, "formation_energy_eV_per_atom": -0.333, "structure_is_from": "Alexandria"}, {"formula": "LaRh", "space_group": "P6_3/mmc", "share_of_atoms": 0.348, "formation_energy_eV_per_atom": -0.812, "structure_is_from": "Alexandria"}, {"formula": "CaLa3Rh8", "space_group": "R3m", "share_of_atoms": 0.104, "formation_energy_eV_per_atom": -0.662, "structure_is_from": "Alexandria"}], "energy_above_that_mixture_meV_per_atom": 37}, "structure": {"cell": {"a": 4.238, "b": 6.169, "c": 9.49}, "sites": [["Ca", "4i", 0, 0, 0.308], ["La", "2b", 0, 0.5, 0.5], ["Rh", "4g", 0, 0.2801, 0]], "relaxed_in": "r²SCAN", "before_relaxation": {"source": "a calculated one from the Alexandria database", "space_group": "Immm", "cell": {"a": 4.267, "b": 6.241, "c": 9.473}, "sites": [["Ca", "4i", 0, 0, 0.3078], ["La", "2b", 0, 0.5, 0.5], ["Rh", "4g", 0, 0.2798, 0]]}}, "notes_on_the_results": {"notes": ["No lower state came from starting with parallel spins."]}, "run_times": {"relaxation_and_ground_state": ["The learned potential PET-MAD, first guess at the structure, which DFT may not use (5 atoms): 14 s on 4 vCPUs (AMD EPYC).", "r²SCAN single point, 5 runs (5 atoms): from 7 s (288 k-points, light settings) to 18 s (768 k-points) on 4 vCPUs (AMD EPYC), summing to 59 s.", "r²SCAN relaxation (5 atoms, 288 k-points, 6 steps): 19 s on 4 vCPUs (AMD EPYC).", "r²SCAN relaxation (5 atoms, 768 k-points, 4 steps): 11 s on 16 vCPUs (AMD EPYC).", "r²SCAN single point with band energies (5 atoms, 432 k-points, bands at 300 k-points): 20 s on 4 vCPUs (AMD EPYC).", "Together these used 10 vCPU-minutes."]}}